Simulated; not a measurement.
{"formula": "Sm3NiAlS7", "space_group": "P6_3", "property": "altermagnetism and spin splitting", "method": {"name": "r²SCAN", "program": "our DFT code", "known_error": "Its classing of a given order agreed with a second analysis for all 137 antiferromagnets in our tests, and r²SCAN overstated the largest splitting by 40% in the one metal that we set against photoemission (Yang et al., arXiv:2405.12575)."}, "notes": ["These values belong to the calculated collinear order, which may well not be the real one, and another order would have others.", "A mean splitting is over a k-mesh with points where symmetry allows no splitting, which in our tests made it typically 5% too low, and can hide most of a small one.", "The class leaves out the moments of the 4f electrons that are held in the core, and so holds only while those have no order of their own.", "The remaining notes are on the crystal's structure and ground state.", "Sm is calculated as trivalent, with its 4f electrons held in the core, so their moment and levels are left out. Its PAW file is pslibrary's, regenerated with an added f projector that was set by agreement with VASP.", "Sm's empty 4f level may really lie below the conduction band, and narrow the gap.", "r²SCAN can choose the wrong magnetic order, or give one to a crystal that really has none."], "caution": "Some of these results are doubtful; see the notes after them.", "structure": {"cell": {"a": 9.74, "c": 6.185}, "sites": [["Sm", "6c", 0.1554, 0.3763, 0], ["Ni", "2a", 0, 0, 0.3268], ["Al", "2b", "1/3", "2/3", 0.4242], ["S", "2b", "1/3", "2/3", 0.784], ["S", "6c", 0.0976, 0.2287, 0.5879], ["S", "6c", 0.0922, 0.5691, 0.276]], "relaxed_in": "r²SCAN", "starting_structure": "a calculated one from the Materials Project"}, "values": {"is_altermagnet_without_4f_moments": true, "largest_spin_moment_within_a_sphere_without_4f_moments_μB": 1.38, "wave_type": "g", "mean_splitting_in_the_top_1_eV_of_filled_states_eV": 0.022, "mean_splitting_in_the_bottom_1_eV_of_empty_states_eV": 0.009, "largest_splitting_in_those_filled_states_eV": 0.099, "is_clearly_below_other_sorts_of_order": false, "best_other_order_less_best_altermagnet_meV_per_magnetic_atom": 0.0}, "ground_state": {"method": "r²SCAN", "program": "our DFT code", "energy_above_hull_meV_per_atom": 0, "magnetic_order_without_4f_moments": "antiferromagnetic"}, "notes_on_the_results": {"notes": ["In the calculated order, spins are opposed in all of the Ni–Ni pairs at 3.09 Å. The real crystal's pattern can be another.", "It is an altermagnet, of g-wave type. No translation or inversion takes one spin's atoms to the other's, but a sixfold screw rotation does. So the two spins' bands are split, with a sign that changes across four surfaces through Γ. Of the orders that were searched, the best that isn't an altermagnet lies within 0.5 meV per Ni of it, which is too close to rank. That compares the best order of each sort on the structure and k-points of the search's rougher runs, and so leaves out what each gains by relaxing. The two oppose about the same shares of the near pairs of spins, so a list of orders by those shares may show them as one. An order that alternates from cell to cell is no altermagnet. For each of the 3 distinct ways to double the cell, the one that is most like this order was also run, with no atom moved from this order's own relaxed structure. The lowest of those, which alternates across the (100) planes, lies within 0.5 meV per Ni of it, which is too close to rank. The energy that is given for the best other order counts the lowest of the doubled cells too.", "The splittings leave out spin–orbit coupling, and are between each band and the same band of the other spin at its k-point. The largest splitting found in the top 1 eV of the filled states is 0.099 eV, between −0.11 and −0.01 eV from the valence top, at a point near k = (0.27, 0.03, 0.24). Bands are paired in order of energy, which understates a splitting where they cross. Here k is in the reciprocal axes of the conventional cell.", "The remaining notes are on the crystal's structure and ground state.", "Without a U, the gap in r²SCAN of a compound with moments on an open d shell can be several times too narrow."]}, "run_times": {"this_property": ["Our DFT code, r²SCAN single point, 4 runs (spin-polarised): from 35 s (24 atoms, 96 k-points) to 2.5 min (48 atoms, 48 k-points) on 16 vCPUs (AMD EPYC), summing to 6.0 min."]}}